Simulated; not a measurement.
{"material": "amorphous SiO₂/largely crystalline HfO₂ with an oxide layer of 50% Ag and 50% Sn", "family": "dipole layers between amorphous silica and largely crystalline hafnia", "design": {"dopant": "Ag", "codopant": "Sn", "share": 50}, "added_cations_1e14_per_cm2": {"Ag": 3.63, "Sn": 3.63}, "method": "Learned potentials made this structure. NEP89 quenched the two films, and PET-MAD relaxed them, and then, with every mass set to 25 u, melted the middle of the stack at 5000 K, held it at 3200 K for 4.5 ps, cooled it to 1400 K in 9 ps and then to 100 K, and relaxed it. r²SCAN in our DFT code at 500 eV (PAW, Γ point, dipole correction) then relaxed it for up to 12 steps, towards 0.12 eV/Å. Atoms tagged 0 stayed where the potentials put them, and those tagged 2 moved as one body. The undoped stacks' and crystalline oxides' values were calculated beforehand in our DFT code, with the same PAW files. A threshold shift is the vacuum step of a blank, which is the same stack with a layer of HfO₂, less this stack's.", "check_against_measurements": {"summary": "This method missed its check against measured shifts twice. At first, against the stack with no layer, only three of La, Al, Y, Mg and Sc had the right sign, where four were asked. The blank was brought in after that, and Ti, Ta, Sr and three lanthanides were tried, the last with Y standing in for them in the melt. Differences between layers were then 0.32 V off (root mean square), where 0.25 was allowed and predicting no change gives 0.44. Against the blank, ten of the 11 shifts were too negative, and two of the three measured as positive weren't reproduced. The most negative shift was about twice the largest reported for it, and for the four new elements with negative measured shifts, differences were no better than predicting none. So the check supports a large change's direction, and not its size. Most measured doses are unknown, and two values are inferred from abstracts. The other elements, and the gap, thickness and energy, are unchecked.", "properties": {"threshold shift": {"bar": "missed, with differences between layers 0.32 V off, where 0.25 was allowed and predicting no change gives 0.44, and two of three measured positive shifts not reproduced", "least_change_taken_as_resolved": "0.75 V"}}}, "limits": "There is no silicon channel, gate metal or fixed charge, and the layer was put at the interface by hand. The potentials have no explicit long-range electrostatics. PET-MAD's energies favour large dipoles more than r²SCAN's do, so it probably exaggerates differences between layers. The slab's free faces can set its gap. The melt's height is fixed by an assumed volume for each oxide, which the added thickness mostly repeats.", "zero_of_the_shifts": "The blank only adds HfO₂ to HfO₂, which should shift nothing, yet its vacuum step lies 0.26 ± 0.05 V from that of the stack with no layer, for an unknown cause. So the zero of these shifts is unsure by about that much, and those from the blank were mostly more negative than the measured ones.", "cells": 108, "threshold_shift_V": {"mean": -0.548, "standard_error": 0.089}, "added_thickness_angstrom": {"mean": 2.334, "standard_error": 0.025}, "slab_gap_r2SCAN_plus_HSE06_opening_eV": {"mean": 2.722, "standard_error": 0.204}, "energy_per_cation_from_crystalline_oxide_eV": {"mean": 0.384, "standard_error": 0.035}, "single_cells_shifts_V": [-0.05, -1.4, -0.67, -1.59, 1.28, -1.27, -0.09, 0.9, -0.17, -0.71, -0.47, -0.33, 0.34, -0.85, -1.58, -0.07, 0.2, -1.84, 0.75, -1.7, 0.25, -1.36, -0.78, -0.22, -0.82, -1.15, -1.05, -1.0, -1.89, -0.85, -1.87, -0.2, -0.85, 0.84, 1.31, -1.18, -0.27, -2.74, -0.83, 0.11, 0.71, -0.32, 1.07, -0.53, -0.76, -0.9, 1.67, -0.78, -0.83, -0.79, -1.87, 0.15, -0.79, -2.19, -0.3, -1.04, -0.71, -0.67, -1.07, -0.66, -2.06, -0.06, 0.23, -0.09, -0.58, -1.16, -1.68, -2.11, -0.54, -1.26, 0.81, -1.03, -1.23, -0.57, -1.25, -1.52, -0.39, 0.04, 0.34, 0.98, -0.46, -0.02, -1.94, -2.01, -1.29, -2.16, 0.21, -0.37, -0.65, -1.11, -0.5, -0.21, -1.38, 0.47, -1.31, -0.53, 0.2, 0.14, -0.1, -1.67, 0.39, -0.41, 0.1, 2.97, 0.15, 0.1, 0.0, -0.26], "report": "Means over 108 cells, each ± its standard error. Learned potentials melted, quenched and relaxed them, and r²SCAN relaxed their middles further.\nLeft out: 19 because the gap was under 0.2 eV; 1 because an atom of the melt reached an outer face.\nThreshold shift from the blank: −0.55 ± 0.09 V. Single cells scatter by 0.93 V, with quartiles of −1.16, −0.58 and +0.01 V.\nThat is a dipole of −0.20 ± 0.03 D for each added cation, counted positive where the hafnia's side is positive.\nFrom the stack with no layer, the shift would be −0.27 ± 0.09 V. The check against measurements didn't settle which zero is better.\nFormal ionic charges on the same atoms, with no electronic screening, would give −1.93 ± 0.45 V from the blank.\nIn 3 of the cells, HSE06 at fixed atoms moves the shift by −0.01 ± 0.07 V. That isn't included.\nNo measured shift was compared for Ag.\nNo measured shift was compared for Sn.\nAg: effective coordination number 3.2, with Ag–O bonds of 2.31 Å. Of its oxygens, 48% also bind Si and 55% Hf. Its depths have a standard deviation of 2.0 Å.\nSn: effective coordination number 4.8, with Sn–O bonds of 2.02 Å. Of its oxygens, 35% also bind Si and 61% Hf. Its depths have a standard deviation of 1.8 Å.\nAgainst the stack with no layer, Si–O–Si bridges change by −0.9 ± 0.2 a cell, and oxygens on just one Si by +2.0 ± 0.4. Against the blank, whose HfO₂ itself opens about two bridges, they change by +1.2 ± 0.2 and −2.2 ± 0.4.\nThickness added to the stack with no layer: +2.33 ± 0.03 Å. The melt was held 2.39 Å taller, by an assumed 32.9 Å³ for each added cation with its oxygen, so this thickness mostly repeats an input.\nGap of the whole slab: 2.72 ± 0.20 eV, against 5.09 in the blank. It is r²SCAN's mean of 1.85 eV, plus the 0.87 eV that HSE06 adds in 3 of the cells.\nIn r²SCAN the highest filled state lies 50% on Ag, 47% on O, with 4% in the two unmelted outer layers. In r²SCAN the lowest empty state lies 52% on O, 21% on Ag, 20% on Sn, with 2% in the two unmelted outer layers. A state's shares are as our DFT code divides it among the atoms, and another division would give other shares.\nEnergy to take in a cation from Ag₂O (space group 224, relaxed in r²SCAN in VASP) and SnO₂ (space group 136, relaxed in r²SCAN in VASP): +0.38 ± 0.03 eV. It includes what the fast quench leaves in the glass.\nr²SCAN's root mean square force on the melted atoms was 0.24 eV/Å before it relaxed them. The largest force left in a cell has a median of 0.11 eV/Å, and is at most 2.08.", "run_times": ["melt and quench of 2 cells with the learned potential PET-MAD, 64 runs (162 atoms): 2,588 to 4,811 s each on 4 vCPUs (AMD EPYC, Intel Xeon).", "r²SCAN relaxation in our DFT code, 127 runs (162 atoms): 123 to 1,212 s each on 16 vCPUs (AMD EPYC, Intel Xeon).", "HSE06 single point in our DFT code, 3 runs (162 atoms): 427 to 565 s each on 16 vCPUs (AMD EPYC)."]}